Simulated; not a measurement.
{"formula": "NaAgHgCl4", "space_group": "Imma", "property": "refractive index and optical absorption", "method": {"name": "r²SCAN+rVV10 by independent particles, moved to HSE06's gap, without excitons, local fields, phonons or spin–orbit coupling", "program": "dft", "known_error": "In our tests on 54 crystals with direct gaps over 1.2 eV, it missed the refractive index measured below the gap by 3% on average, while Abbe numbers were about a quarter too high, and absorption near the edge was often only half the measured."}, "notes": ["If p, d or f levels of Hg form a band edge, spin–orbit coupling mixes them, which can brighten a weak or forbidden transition, though not one that parity forbids, and can shrink the spread between polarisations.", "The onsets share the error of HSE06's gap. In our tests on 80 compounds of Cu or Ag, HSE06 missed the measured gap by 0.35 eV on average, and was usually too narrow.", "The remaining notes are on the crystal's structure and ground state.", "r²SCAN+rVV10 puts Cu's and Ag's filled d levels too high, so such a compound's gap is typically 1 to 2 eV too narrow, and can close."], "caution": "The crystal's structure or ground state is in some doubt; see the notes after the results.", "values": {"refractive_index_at_long_wavelengths": 1.98, "electronic_permittivity": 3.92, "refractive_index_at_589_nm": 2.07, "refractive_index_at_589_nm_by_polarisation": {"along a": 2.06, "along b": 2.19, "along c": 1.96}, "birefringence_at_long_wavelengths": 0.183, "birefringence_at_589_nm": 0.229, "abbe_number": null, "onset_of_direct_absorption_at_1_per_μm_eV": 2.74, "onset_above_band_gap_eV": 0.5, "onset_of_direct_absorption_at_10_per_μm_eV": 3.74, "direct_absorption_at_589_nm_per_μm": 0, "efficiency_of_an_ideal_solar_cell_0.5_μm_thick_by_direct_absorption_percent": 9.0}, "structure": {"cell": {"a": 8.427, "b": 8.418, "c": 9.16}, "sites": [["Na", "4a", 0, 0, 0], ["Ag", "4c", 0.25, 0.25, 0.25], ["Hg", "4e", 0, 0.25, 0.6532], ["Cl", "8h", 0, 0.0381, 0.2961], ["Cl", "8i", 0.2094, 0.25, -0.035]], "relaxed_in": "r²SCAN+rVV10", "starting_structure": "a calculated one from the Alexandria database"}, "ground_state": {"method": "r²SCAN+rVV10", "program": "dft", "energy_above_hull_meV_per_atom": 24, "magnetic_order": "none"}, "notes_on_the_results": {"notes": ["Every transition is moved up by 0.91 eV, which makes the least direct gap 2.25 eV, as in HSE06. That is also its band gap, to within 0.02 eV.", "The transition across r²SCAN+rVV10's least direct gap, at Γ, is forbidden or nearly so: its Kane energy 2|p|²/m is under 0.01 eV. The first transition at that point whose mean Kane energy is 1 eV or more lies 1.61 eV higher.", "Direct absorption that is under 1 per μm, but can still matter in a thick piece, begins at the least direct gap of 2.25 eV.", "Some polarisation reaches 1 per μm at 2.53 eV, and at 2.84 eV all of them do, a spread of 0.31 eV. By axis, it is first reached at 2.53 eV along a, 2.82 eV along b and 2.84 eV along c.", "Up to 9 eV, the mean ε₂, smoothed by 0.1 eV, has peaks of 3.9 at 4.1 eV, 1.6 at 5.8 eV and 3.6 at 7.7 eV.", "The mean index rises by 0.0935 from 656 to 486 nm, for an Abbe number of 11.5, which doesn't count, since the crystal absorbs at or near those wavelengths.", "Sunlight (AM1.5G) offers 9.9 mA/cm² above the band gap of 2.24 eV, of which a film 500 nm thick on a mirror, with no reflection at its front, absorbs 5.1. With only the radiative loss of a perfect absorber with that gap, a film's efficiency would be 9.0%.", "The remaining notes are on the crystal's structure and ground state.", "The crystal's relaxation moved far from the starting structure."]}, "run_times": {"this_property": ["HSE06 single point with band energies (14 atoms, 4×4×4 k-mesh, bands at 2 k-points): 55 s on 16 vCPUs (Intel Xeon).", "r²SCAN+rVV10 single point with independent-particle optics (14 atoms, 4×4×4 k-mesh, 137 bands, k·p interpolation between the k-points): 1.8 min on 4 vCPUs (Intel Xeon).", "r²SCAN+rVV10 single point with independent-particle optics (14 atoms, 4×4×4 k-mesh, 1 k-point for the optics, 21 empty bands): 45 s on 4 vCPUs (Intel Xeon).", "Together these used 25 vCPU-minutes."]}}